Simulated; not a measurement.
{"formula": "Hf6O", "space_group": "R-3", "property": "phonon spectrum", "method": {"name": "harmonic phonons by finite displacements in r²SCAN", "program": "The DFT code for the forces and phonopy 4.13 for the interpolation, with our own scripts for the force constants and sums", "known_error": "In our tests on crystals that r²SCAN makes metals without moments, the entropy at 298 K was typically 2% from the measured one and at worst 13% too low (13 crystals), the highest optical frequency at Γ, without any longitudinal shift, typically 4% and at worst 14% (14), and the zone's boundary wasn't tested."}, "notes": ["The force constants are from frozen waves at 4 distinct wavevectors, on a superlattice that is at least 11 Å across.", "The electrons are smeared by 0.15 eV, which weakens any anomaly that comes from the Fermi surface.", "The sums over the modes are given whether or not the crystal survives to each temperature, and leave out anharmonicity, thermal expansion and the electrons' part.", "The k-points can move a metal's low modes far: in our tests a denser mesh raised one by half in one metal, and made a large imaginary one real in another.", "An instability that the Fermi surface causes between the calculated wavevectors could be missed, as could a weak one to a uniform strain.", "The Debye temperature is that of a Debye spectrum with the same mean frequency, and can lie far from the usual one, which rests on the sound waves.", "The dispersion's lines are in the reciprocal axes of the conventional cell, and run from Γ up to the wave that doubles the primitive cell. A point with * is interpolated, which is least sure for the lowest branches, and can make a real mode imaginary.", "Wavevectors q are in the reciprocal axes of the conventional cell.", "The values leave out spin–orbit coupling."], "values": {"has_imaginary_modes": false, "highest_frequency_cm-1": 427, "optical_frequencies_at_gamma_cm-1": [83, 83, 93, 93, 112, 112, 136, 139, 145, 154, 154, 157, 157, 169, 182, 405, 405, 423], "frequencies_at_zone_boundary_cm-1": {"q = (0, 0, 3/2)": [68, 68, 72, 72, 103, 103, 107, 107, 118, 128, 133, 142, 142, 143, 144, 144, 165, 186, 405, 405, 427], "q = (1/2, 0, 1/2)": [70, 81, 81, 90, 99, 107, 110, 115, 122, 127, 130, 132, 134, 144, 149, 151, 166, 177, 404, 407, 418], "q = (0, 1/2, 1)": [71, 72, 86, 91, 97, 104, 113, 114, 122, 124, 127, 132, 141, 147, 149, 156, 158, 171, 401, 406, 421]}, "dispersion_cm-1": {"(ζ, 0, 0)": {"ζ = 0": [0, 0, 0, 83, 83, 93, 93, 112, 112, 136, 139, 145, 154, 154, 157, 157, 169, 182, 405, 405, 423], "ζ = 3/8*": [57, 62, 79, 92, 94, 101, 109, 118, 120, 127, 129, 138, 141, 142, 151, 159, 164, 176, 404, 406, 419], "ζ = 3/4*": [64, 67, 86, 94, 98, 101, 104, 110, 113, 115, 132, 136, 143, 144, 149, 160, 164, 180, 404, 406, 422], "ζ = 9/8*": [55, 56, 82, 84, 98, 100, 103, 107, 110, 126, 134, 137, 142, 144, 154, 157, 165, 184, 405, 405, 425], "ζ = 3/2": [71, 72, 86, 91, 97, 104, 113, 114, 122, 124, 127, 132, 141, 147, 149, 156, 158, 171, 401, 406, 421]}, "(ζ, ζ, 0)": {"ζ = 0": [0, 0, 0, 83, 83, 93, 93, 112, 112, 136, 139, 145, 154, 154, 157, 157, 169, 182, 405, 405, 423], "ζ = 1/6*": [44, 46, 74, 90, 91, 100, 103, 114, 123, 123, 131, 141, 143, 150, 153, 161, 165, 177, 405, 406, 420], "ζ = 1/4*": [61, 66, 88, 92, 98, 107, 111, 114, 117, 128, 129, 138, 139, 141, 150, 159, 162, 173, 405, 406, 418], "ζ = 1/3*": [71, 81, 86, 90, 97, 105, 114, 116, 119, 127, 128, 134, 141, 143, 149, 156, 160, 171, 404, 406, 418], "ζ = 1/2": [71, 72, 86, 91, 97, 104, 113, 114, 122, 124, 127, 132, 141, 147, 149, 156, 158, 171, 401, 406, 421]}, "(0, 0, ζ)": {"ζ = 0": [0, 0, 0, 83, 83, 93, 93, 112, 112, 136, 139, 145, 154, 154, 157, 157, 169, 182, 405, 405, 423], "ζ = 3/8*": [20, 20, 40, 82, 82, 96, 96, 111, 111, 133, 141, 146, 146, 146, 161, 161, 167, 183, 405, 405, 424], "ζ = 3/4*": [39, 39, 75, 81, 81, 101, 101, 110, 110, 130, 137, 137, 141, 147, 160, 160, 165, 185, 405, 405, 425], "ζ = 9/8*": [56, 56, 79, 79, 102, 102, 103, 109, 109, 129, 136, 136, 138, 145, 153, 153, 165, 186, 405, 405, 427], "ζ = 3/2": [68, 68, 72, 72, 103, 103, 107, 107, 118, 128, 133, 142, 142, 143, 144, 144, 165, 186, 405, 405, 427]}}, "density_of_states": {"bin_width_cm-1": 25, "percent_of_modes": [0, 1, 6, 18, 20, 24, 15, 3, 0, 0, 0, 0, 0, 0, 0, 0, 14, 0]}, "mean_frequency_cm-1": 161, "mean_frequency_by_element_cm-1": {"Hf": 121, "O": 403}, "debye_temperature_of_the_mean_frequency_K": 310, "widest_gap_cm-1": 215, "branch_groups": [{"branches": 18, "range_cm-1": [0, 186], "kinetic_energy_percent": {"Hf": 100}}, {"branches": 2, "range_cm-1": [401, 407], "kinetic_energy_percent": {"O": 97}}, {"branches": 1, "range_cm-1": [417, 427], "kinetic_energy_percent": {"O": 98}}], "zero_point_energy_meV_per_atom": 30.0, "vibrational_free_energy_meV_per_atom": {"50 K": 29, "100 K": 25, "200 K": 3, "298 K": -29, "600 K": -171, "1000 K": -418}, "vibrational_entropy_J_per_K_mol_atoms": {"50 K": 4.1, "100 K": 13.3, "200 K": 26.9, "298 K": 36.0, "600 K": 52.8, "1000 K": 65.4}, "isochoric_heat_capacity_J_per_K_mol_atoms": {"50 K": 9.0, "100 K": 17.0, "200 K": 21.8, "298 K": 23.4, "600 K": 24.5, "1000 K": 24.8}, "isochoric_specific_heat_at_298_K_J_per_g_K": 0.15, "mean_on_site_force_constant_N_per_m": {"Hf": 169, "O": 155}, "rms_displacement_along_one_axis_at_298_K_Å": {"Hf": 0.064, "O": 0.07}, "rms_displacement_along_one_axis_at_0_K_Å": {"Hf": 0.029, "O": 0.053}, "rms_displacement_by_axis_at_298_K_Å": {"Hf": {"c": 0.062, "perpendicular to c": 0.065}, "O": {"c": 0.068, "perpendicular to c": 0.071}}}, "structure": {"cell": {"a": 5.551, "c": 15.281}, "sites": [["Hf", "18f", -0.0003, 0.3311, 0.9137], ["O", "3a", 0, 0, 0]], "relaxed_in": "r²SCAN", "starting_structure": "a calculated one from the Open Quantum Materials Database"}, "ground_state": {"method": "r²SCAN", "program": "dft", "energy_above_hull_meV_per_atom": 0, "magnetic_order": "none"}, "notes_on_the_results": {"notes": ["The zone's boundary is listed only where a wave doubles the cell. The softest mode there has 100% of its kinetic energy on Hf, and moves the atoms mostly perpendicular to c. Hf moves furthest."]}, "run_times": {"this_property": ["r²SCAN single point (7 atoms, 784 k-points): 36 s on 4 vCPUs (Intel Xeon).", "r²SCAN single point, 36 runs: from 37 s (7 atoms, 784 k-points) to 2.2 min (14 atoms, 392 k-points) on 16 vCPUs (Intel Xeon), summing to 53 min.", "phonopy, phonon spectrum and thermal properties from given force constants (7 atoms): 1 s on 4 vCPUs (AMD EPYC).", "phonopy, phonon density of states from given force constants (7 atoms): 1 s on 4 vCPUs (AMD EPYC).", "phonopy, phonon dispersion from given force constants (7 atoms): 1 s on 4 vCPUs (AMD EPYC).", "Together these used 14 vCPU-hours."]}}